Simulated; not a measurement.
{"formula": "GdInO3", "space_group": "P6_3cm", "property": "vacancy", "of": {"defect": "Gd vacancy", "site": ["Gd", "2a", 0, 0, 0], "charge": 0}, "method": {"name": "r²SCAN supercell, relaxed in a fixed cell", "program": "dft", "known_error": "In 25 pure metals the vacancy's energy was 0.3 eV from the measured one on average and up to 1.1 eV off, and five vacancies other than O's in compounds with a gap were 0.2 to 1.1 eV too low; no alloy or metallic compound was checked, and of magnetic compounds only two oxides, whose O vacancies were 0.3 and 0.9 eV too high."}, "notes": ["It is in a ferrimagnetic supercell of 90 atoms that repeats every 11.0 Å.", "In the compound the chemical potential of Gd is at most its element's, and wherever it is lower, the vacancy costs less by as much.", "Only the neutral defect was calculated, though in a crystal with a gap a charged one may cost less.", "An element's sites are numbered in the order in which the structure lists them.", "The remaining notes are on the crystal's structure and ground state.", "The gap of an oxide of Zn, Cd, In or tetravalent Sn in r²SCAN is often half the real one.", "r²SCAN can choose the wrong magnetic order, or give one to a crystal that really has none."], "caution": "The crystal's structure or ground state is in some doubt; see the notes after the results.", "values": {"formation_energy_with_its_atom_put_in_its_element_eV": 13.99, "the_same_with_no_atom_moved_eV": 15.7, "element_as": "ferromagnetic hcp Gd (space group P6_3/mmc)", "change_of_net_moment_muB": 6.0}, "structure": {"cell": {"a": 6.358, "c": 12.344}, "sites": [["Gd", "2a", 0, 0, 0], ["Gd", "4b", "1/3", "2/3", 0.0363], ["In", "6c", 0.3335, 0, 0.2708], ["O", "2a", 0, 0, 0.3], ["O", "4b", "1/3", "2/3", 0.2452], ["O", "6c", 0.3065, 0, 0.101], ["O", "6c", 0.3611, 0, 0.4392]], "relaxed_in": "r²SCAN", "starting_structure": "a measured one from the Crystallography Open Database"}, "ground_state": {"method": "r²SCAN", "program": "dft", "energy_above_hull_meV_per_atom": 0, "magnetic_order": "ferrimagnetic", "kind_of_order_is_decided_in_this_method": false}, "notes_on_the_results": {"notes": ["Of the sites that DFT relaxed, the cheapest is Gd1.", "Relaxing moves the nearest atoms: 7 O by between 0.38 Å inwards and 0.55 Å outwards. That counts only the distance from the site, and the whole move is up to 1.06 Å. The distances that shorten by 0.4 Å or more, to under 3.6 Å, are 1 O–O from 3.37 to 1.32 Å, 1 Gd–O from 3.70 to 3.28 Å, 2 Gd–O from 4.23 to 3.40 Å, 2 In–O from 4.10 to 3.22 Å, 2 O–O from 3.83 to 3.37 Å and 2 O–O from 4.52 to 3.50 Å.", "The crystal's gap in r²SCAN is 2.41 eV, and the vacancy leaves 1.0 empty states in it, about 1.3 eV above the valence band. Its filled levels lie up to about 0.2 eV above the valence band.", "A learned potential (PET-OMat) gave DFT its first guesses, and found no other low minimum by pushing the atoms around this vacancy. Seven further starting structures for DFT had a new bond between two of the vacancy's anions. One of those gave the lowest form. Also relaxed: Gd2 from a starting structure with bonded anions, 0.12 eV higher (its largest move is O's 1.60 Å and its shortest new contact is O–O at 1.34 Å); Gd2 from a starting structure with bonded anions, 0.23 eV higher (its largest move is O's 1.41 Å and its shortest new contact is O–O at 1.32 Å); Gd1 from a starting structure with bonded anions, 0.24 eV higher (its largest move is O's 1.49 Å and its shortest new contact is O–O at 1.34 Å); Gd2 from a starting structure with bonded anions, 0.32 eV higher; Gd2 from its first guess, 0.78 eV higher; Gd2 from the undistorted crystal, 0.90 eV higher; Gd1 from its first guess, 0.92 eV higher; Gd2 from a starting structure with bonded anions, 1.54 eV higher; Gd1 from a starting structure with bonded anions, 1.86 eV higher.", "The remaining notes are on the crystal's structure and ground state.", "Learned potentials relaxed some other structures of this formula and put them higher, and DFT didn't calculate them, so one may still be lower.", "The magnetic order is undecided, since the lowest states are too close to rank with confidence.", "The gap depends on the order: in r²SCAN and on the same k-points, another state, with opposed spins and no net moment, has a gap that is 0.12 eV wider."]}, "run_times": {"this_property": ["The learned potential PET-OMat, relaxations of a supercell with a vacancy (89 atoms, 2 defect positions): 51 s on 16 vCPUs (AMD EPYC).", "r²SCAN relaxation in a fixed cell, 11 runs (2×2×2 k-mesh, spin-polarised): from 83 s (89 atoms, 8 steps) to 6.5 min (89 atoms, 13 steps) on 16 vCPUs (AMD EPYC), summing to 43 min.", "r²SCAN single point, 10 runs (spin-polarised): from 26 s (30 atoms, 81 k-points) to 5.2 min (89 atoms, 3×3×3 k-mesh) on 16 vCPUs (AMD EPYC), summing to 16 min.", "r²SCAN single point (30 atoms, 24 k-points, spin-polarised): 42 s on 4 vCPUs (AMD EPYC).", "Together these used 16 vCPU-hours.", "Its runs, timed or not, include those on the perfect crystal, but not any shared ones behind its element's energy."]}}